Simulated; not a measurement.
{"formula": "AgMg2GaS4", "space_group": "I-42m", "property": "large polarons", "method": {"name": "r²SCAN, by Fröhlich's model and Feynman's solution of it, from the band masses, the Born charges and the vibrations at Γ", "program": "dft", "known_error": "In our tests on six simple semiconductors and halides, the electrons' coupling lay within 20% of the value that follows from measurements in five (listed by Devreese, arXiv:cond-mat/0004497) and was half of it in CuCl (whose measured phonon we took from memory), and holes, edges of d or f bands and compounds of Pb, Bi or Po weren't tested."}, "notes": ["Masses are in electron masses, at the polar phonons' energy from each band edge, and α is the Fröhlich coupling. The model leaves out short-range forces, which can trap a carrier whatever its α.", "Here k is in the reciprocal vectors of the cell that is given.", "The remaining notes are on the crystal's structure and ground state.", "r²SCAN puts Cu's and Ag's filled d levels too high, so such a compound's gap is typically 0.6 to 1.1 eV too narrow, and can close."], "values": {"electron_frohlich_coupling": 0.628, "electron_polaron_binding_meV": 29, "electron_polaron_mass_m_e": 0.28, "hole_frohlich_coupling": 1.98, "hole_polaron_binding_meV": 93, "hole_polaron_mass_m_e": 3.9, "mean_longitudinal_polar_phonon_meV": 46}, "structure": {"cell": {"a": 5.737, "c": 10.746}, "sites": [["Ag", "2a", 0, 0, 0], ["Mg", "4d", 0, 0.5, 0.25], ["Ga", "2b", 0, 0, 0.5], ["S", "8i", 0.2286, 0.2286, 0.3763]], "relaxed_in": "r²SCAN", "starting_structure": "a calculated one from the Alexandria database"}, "ground_state": {"method": "r²SCAN", "program": "dft", "energy_above_hull_meV_per_atom": 12, "magnetic_order": "none"}, "notes_on_the_results": {"notes": ["ε∞ is 4.77 and ε₀ is 7.32, and 1/ε∞ − 1/ε₀, as a mean over directions, is 0.0730. The longitudinal polar modes that screen most lie between 27 and 51 meV.", "Electrons, at Γ: the conductivity mass is 0.25, and α uses ⟨√m⟩² = 0.25. Summed over the polar modes, α is 0.63, and with a mean phonon of 46 meV the length √(ħ/2mω) is 18.4 Å. The polaron is bound by 29.1 meV, and its mass is 0.28.", "Holes, at a point near k = (0.63, 0, 0): the conductivity mass is 2.6, and α uses ⟨√m⟩² = 2.4. Summed over the polar modes, α is 1.98, and with a mean phonon of 46 meV the length √(ħ/2mω) is 5.9 Å. The polaron is bound by 93.2 meV, and its mass is 3.9. By direction and band, the masses run from about 1.4 to 4.6 or more, so one mass stands for them only roughly. So heavy a carrier, with so short a length, may really be a small polaron, which this model doesn't describe. Another valley at Γ, 0.10 eV further from the gap, is left out.", "Each band within 0.12 eV of an edge is calculated out to 0.4 Å⁻¹ from it, and interpolated smoothly between the calculated directions. The conductivity mass is from the carriers' mean squared speed in those bands, by Boltzmann's weights. Their kT is set to two fifths of the phonons' energy, so that a parabolic band's current would be carried at that energy.", "For the coupling and the range of masses, a band is taken as a parabola in each direction, which understates α and the polaron's mass where it flattens further out. Where it doesn't reach the phonons' energy, the parabola is fitted where it comes nearest to that, and is rough. In the coupling, a split-off band counts by its Boltzmann factor at 300 K, or is left out if it's over 0.04 eV away and flat in some direction. A polaron's mass is the conductivity mass times the factor that Feynman's whole solution gives for the ellipsoid that best fits its band."]}, "run_times": {"this_property": ["r²SCAN DFPT Γ-point phonons, permittivity and Born charges with their ground state (8 atoms, 5×5×5 k-mesh, 6×6×6 k-mesh for the field's response in a reduced basis): 2.3 min on 16 vCPUs (AMD EPYC).", "r²SCAN single point with band energies, 5 runs (8 atoms, 75 k-points): from 4 s (bands at 1 k-point) to 15 s (bands at 49 k-points) on 4 vCPUs (AMD EPYC), summing to 46 s.", "Together these used 40 vCPU-minutes."]}}